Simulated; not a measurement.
{"series": "Loss of CO from MF3(CO) as a neutral molecule, in the gas", "what_changes": "the central atom, M", "about": "These values are gathered from the members' own records, and the series may have further members that aren't given here. A pair of members is compared in the methods that have both. The methods disagree on it if two put it in opposite orders, each by more than any stated margin, and it's otherwise too close to tell if one is within that margin. Signs are counted likewise. A percentage is null where the mean size is within the margin. Agreement between methods doesn't show that they're right.", "quantities": [{"quantity": "the reaction's enthalpy at 298 K, in kJ/mol", "methods_and_checks": ["Single points, in Gaussian bases, on PBE0-D3(BJ) structures, with shared vibrational and spin–orbit terms. CCSD(T) is in a triple-zeta basis, with MP2's correction to quadruple zeta. A member may never have been made. The check that follows covers only the members that are marked as within it. On 25 measured binding enthalpies of neutral ligands (mostly CO on transition metals, and amines and ethers on group 13), ωB97M-V is off by a mean of 13 kJ/mol (12%), and misses the marks that were set beforehand."], "members": [{"member": "BF3(CO)", "note": "It's within the check. In the lowest form found, CO is only loosely held, over 1.3 times the sum of the covalent radii from the centre.", "ωB97M-V": 7.9, "PBE0-D3(BJ)": 7.7, "r²SCAN-D4": 8.1, "ωB97M(2)": 7.4, "CCSD(T)": 6.8}, {"member": "AlF3(CO)", "note": "It's within the check.", "ωB97M-V": 56.7, "PBE0-D3(BJ)": 63.3, "r²SCAN-D4": 65.9, "ωB97M(2)": 59.2, "CCSD(T)": 56.2}, {"member": "GaF3(CO)", "note": "It's within the check.", "ωB97M-V": 45.8, "PBE0-D3(BJ)": 49.7, "r²SCAN-D4": 53.5, "ωB97M(2)": 49.1, "CCSD(T)": 48.3}, {"member": "InF3(CO)", "note": "It's within the check.", "ωB97M-V": 44.0, "PBE0-D3(BJ)": 45.6, "r²SCAN-D4": 48.0, "ωB97M(2)": 47.2, "CCSD(T)": 45.7}], "agreement": {"margin": 4.0, "all methods": {"on_each_member's_sign": {"agree": 4, "disagree": 0}, "on_each_pair's_order": {"agree": 5, "disagree": 0, "too_close_to_tell": 1}}, "PBE0-D3(BJ) against ωB97M-V": {"on_each_member's_sign": {"agree": 4, "disagree": 0}, "on_each_pair's_order": {"agree": 5, "disagree": 0, "too_close_to_tell": 1}, "mean_difference": 2.98, "mean_absolute_difference_as_percent_of_the_mean_size": 8.0, "mean_absolute_difference_in_changes_between_members_as_percent_of_their_mean_size": 15.3}, "r²SCAN-D4 against ωB97M-V": {"on_each_member's_sign": {"agree": 4, "disagree": 0}, "on_each_pair's_order": {"agree": 5, "disagree": 0, "too_close_to_tell": 1}, "mean_difference": 5.28, "mean_absolute_difference_as_percent_of_the_mean_size": 13.7, "mean_absolute_difference_in_changes_between_members_as_percent_of_their_mean_size": 20.7}, "ωB97M(2) against ωB97M-V": {"on_each_member's_sign": {"agree": 4, "disagree": 0}, "on_each_pair's_order": {"agree": 5, "disagree": 0, "too_close_to_tell": 1}, "mean_difference": 2.13, "mean_absolute_difference_as_percent_of_the_mean_size": 6.2, "mean_absolute_difference_in_changes_between_members_as_percent_of_their_mean_size": 8.2}, "CCSD(T) against ωB97M-V": {"on_each_member's_sign": {"agree": 4, "disagree": 0}, "on_each_pair's_order": {"agree": 5, "disagree": 0, "too_close_to_tell": 1}, "mean_difference": 0.65, "mean_absolute_difference_as_percent_of_the_mean_size": 3.8, "mean_absolute_difference_in_changes_between_members_as_percent_of_their_mean_size": 8.8}}}, {"quantity": "the length of the bond that breaks, in Å", "methods_and_checks": ["Relaxed in PBE0-D3(BJ), in the DFT code. On 33 measured gas-phase bond lengths, PBE0-D3(BJ) is off by a mean of 0.009 Å (0.5%), and passes the marks that were set beforehand."], "members": [{"member": "AlF3(CO)", "PBE0-D3(BJ)": 2.19}, {"member": "GaF3(CO)", "PBE0-D3(BJ)": 2.27}, {"member": "InF3(CO)", "PBE0-D3(BJ)": 2.51}]}]}